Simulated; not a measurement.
{"formula": "Cu2GaBS4", "space_group": "I-4", "property": "doping limits", "method": {"name": "r²SCAN supercells of the charged native defects, at one k-point, corrected for their size, and set against HSE06's band edges", "program": "VASP 6.6.1, with our DFT code for the band edges and the permittivity, and pydefect 0.10.1 for the correction", "known_error": "Where two crystals' limits differed by 0.75 eV or more, the one with the lower value had reached the higher measured carrier density in 26 of 26 p-type pairs, mostly against three oxides, and 36 of 47 n-type ones, and in wide gaps the limits can be too hopeful by 0.7 eV or more."}, "notes": ["The limits are from vacancies of Cu, Ga, B and S; the vacancy of a whole BS₄ ion; interstitial Cu, Ga, B and S; the antisites S on Cu, S on Ga, S on B, Cu on S, Ga on S, Ga on Cu, B on S, B on Cu, Cu on Ga and Ga on B. Net charges are in brackets, with any spin. With its electrons paired, each is taken at its usual charges, or, if it has none, at growing charges of both signs, up to one that is too great for it, and beyond 4 only as far as its ions' full charges lead. Unpaired electrons are tried where one of those states has a level for them. A listed state needn't be the defect's stable one anywhere in the gap, and at a high charge may include carriers that the host traps beside it. No molecular ion was calculated as an interstitial. The supercell has 48 atoms, and its images lie 9.5 Å apart. There, at one mean-value k-point, away from Γ, VASP relaxed 87 defect structures with PBEsol, and then, with r²SCAN, each defect's best at each charge that it held. A relaxation stops, often at its first step in the second functional, once it is predicted to gain under 4 meV more in the first or 8 meV in the second, and that gain is counted. One that runs out of steps may have up to 50 meV left. The size correction (after Kumagai and Oba) uses a static permittivity of 9.4 to 9.7 by axis.", "A limit is the Fermi level at which the first of these native defects costs nothing, and says nothing of whether a dopant dissolves or is shallow.", "The remaining notes are on the crystal's structure and ground state.", "r²SCAN puts Cu's and Ag's filled d levels too high, so such a compound's gap is typically 0.6 to 1.1 eV too narrow, and can close."], "values": {"host_band_gap_eV": 3.08, "p_type_limit_above_valence_band_eV": -0.28, "n_type_limit_below_conduction_band_eV": 1.87, "growth_for_these_limits": "the best for each doping"}, "structure": {"cell": {"a": 5.138, "c": 9.851}, "sites": [["Cu", "2a", 0, 0, 0], ["Cu", "2c", 0, 0.5, 0.25], ["Ga", "2b", 0, 0, 0.5], ["B", "2d", 0, 0.5, 0.75], ["S", "8g", 0.2185, 0.2778, 0.8627]], "relaxed_in": "r²SCAN", "starting_structure": "a calculated one from the Open Quantum Materials Database"}, "ground_state": {"method": "r²SCAN", "program": "our DFT code", "energy_above_hull_meV_per_atom": 9, "magnetic_order": "none"}, "notes_on_the_results": {"notes": ["Aligned by the mean electrostatic potential, HSE06's valence-band top lies 0.71 eV below r²SCAN's, and its conduction-band bottom 0.16 eV above r²SCAN's, whose gap is 2.20 eV with the supercell's settings. HSE06 can make a gap this wide too narrow, and both limits too hopeful. In our tests the limits were up to 0.7 eV too hopeful in main-group oxides and nitrides, and the gaps fell shortest in salts, while those of titanates and a tantalate were about right. The chemical potentials are bounded by the crystal's competing phases, calculated in our DFT code with r²SCAN at 0 K. Any lower form of its own formula is ignored. These energies put the crystal 9 meV per atom above its competing phases of other formulas, which is within the functional's error, so it is taken as level with them, which narrows the chemical potentials' range or fixes them.", "p-type limit: −0.28 eV, counted from the valence-band top into the gap, and so inside the band. Only with the Fermi level there would Ga on Cu (2+) cost nothing. In a gap this wide, the error in that edge leaves it open whether p-type doping is hindered. This is with chemical potentials, counted from the elements at 0 K, of −0.35 eV for Cu, −1.78 eV for Ga, −0.71 eV for B and −0.36 eV for S, in equilibrium with solid CuBS₂ from the Materials Project, solid CuGaS₂ from the Materials Project, solid B₂S₃ from our own calculations and solid Cu₃BS₄ from Alexandria. The limit depends on how stable solid Cu₃BS₄ really is, for which only a predicted structure was used.", "In that growth, with the Fermi level at the valence-band top, the formation energies, in the order in which the donors would pin it, are 0.57 eV for Ga on Cu (2+), 1.14 eV for B on Cu (2+), 1.49 eV for the S vacancy (2+), 2.82 eV for interstitial B (3+), 3.30 eV for interstitial Ga (3+), 1.27 eV for interstitial Cu (+), 7.12 eV for the BS₄ vacancy (5+), 4.58 eV for Ga on S (3+), 3.32 eV for interstitial Ga (2+, spin 1/2), 3.52 eV for interstitial B (2+, spin 1/2), 3.57 eV for S on B (2+, spin 1/2), 2.09 eV for Cu on S (+), 2.18 eV for S on Ga (+), 2.25 eV for S on Cu (+), 2.34 eV for Ga on Cu (+, spin 1/2), 2.80 eV for B on Cu (+, spin 1/2), 2.94 eV for the S vacancy (+, spin 1/2), 3.18 eV for S on B (+), 3.38 eV for B on S (+), 3.40 eV for Ga on S (+) and 3.87 eV for interstitial Ga (+). Where a defect costs more at a greater charge, by these energies it never takes that charge with the Fermi level in the gap. Ga on Cu (2+) has 4 S at 2.29 Å, where Cu had 4 S at 2.26 Å.", "n-type limit: 1.87 eV, counted from the conduction-band bottom into the gap. With the Fermi level there, the Cu vacancy (−) and Cu on Ga (−, spin 1/2) cost nothing. This is with chemical potentials, counted from the elements at 0 K, of −0.14 eV for Cu, −1.36 eV for Ga, −0.30 eV for B and −0.67 eV for S, in equilibrium with solid CuBS₂ from the Materials Project, solid CuGaS₂ from the Materials Project and solid CuB₄S₂ from our own calculations. The limit depends on how stable solid CuB₄S₂ really is, for which only a predicted structure was used.", "In that growth, with the Fermi level at the conduction-band bottom, the formation energies, in the order in which the acceptors would pin it, are −1.87 eV for the Cu vacancy (−), −1.87 eV for Cu on Ga (−, spin 1/2), −3.32 eV for Cu on Ga (2−), −3.52 eV for the Ga vacancy (3−), −2.29 eV for the Ga vacancy (2−, spin 1/2), −3.02 eV for the B vacancy (3−), −1.80 eV for the B vacancy (2−, spin 1/2), −0.10 eV for the S vacancy (2−), 0.18 eV for Ga on B (2−), 0.45 eV for B on S (3−), 0.46 eV for B on S (2−, spin 1/2), 1.64 eV for Cu on S (4−, spin 1/2), 1.43 eV for Cu on S (3−), 1.95 eV for Ga on S (4−, spin 1/2), 1.81 eV for Ga on S (3−), 0.77 eV for the S vacancy (−, spin 1/2), 1.77 eV for Cu on S (2−, spin 1/2), 1.96 eV for interstitial S (2−), 2.18 eV for Ga on S (2−, spin 1/2), 1.32 eV for B on S (−), 1.77 eV for Cu on S (−), 2.78 eV for Ga on S (−) and 3.03 eV for interstitial S (−, spin 1/2). Where a defect costs more at a greater charge, by these energies it never takes that charge with the Fermi level in the gap. Around the Cu vacancy (−), its 4 nearest S (at first 2.32 Å away) move by under 0.05 Å on average.", "The BS₄ vacancy (4+), S on Cu (3+), S on Cu (2+), S on Ga (3+), S on Ga (2+), S on B (3+), Cu on S (3+), Cu on S (2+), Ga on S (5+), Ga on S (2+), Ga on S (4+), B on S (3+) and B on S (2+) are left out, since each doesn't hold that charge here, and takes electrons from the valence band or from distant atoms. Ga on B (−) is left out, since it doesn't hold that charge here, and gives electrons to the conduction band or to distant atoms. Whether a defect holds a charge was tested only in PBEsol or r²SCAN, so a state that is left out might be held with the Fermi level between r²SCAN's band edge and HSE06's. The p-type limit lies beyond r²SCAN's own band edge, so such a state could pin the Fermi level sooner. A hole or an electron in a wide orbital that is made of a band's own states is taken to move with that band's edge from r²SCAN to HSE06. The formation energies above include that change, which is 0.71 eV for S on B (2+, spin 1/2) and 1.43 eV for Ga on S (3+)."]}, "run_times": {"this_property": ["Our DFT code, r²SCAN single point (8 atoms, 75 k-points): 9 s on 4 vCPUs (AMD EPYC).", "Our DFT code, HSE06 single point with band energies (8 atoms, 75 k-points, bands at 5 k-points): 46 s on 16 vCPUs (AMD EPYC).", "Our DFT code, r²SCAN single point with band energies (8 atoms, 128 k-points, bands at 4 k-points): 9 s on 4 vCPUs (AMD EPYC).", "Our DFT code, r²SCAN DFPT Γ-point phonons, permittivity and Born charges with their ground state (8 atoms, 128 k-points, further k-points of its own for the field's response): 21 s on 16 vCPUs (AMD EPYC).", "pydefect, finite-size charge corrections, 134 runs: 2 to 4 s each on 4 vCPUs, summing to 5.5 min.", "Its runs, timed or not, include those on the perfect crystal, and any on an element, but not those behind its hull of competing phases."]}}